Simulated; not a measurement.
{"formula": "Sr2CoPdN", "space_group": "P4/mmm", "property": "Bader charges", "method": {"name": "r²SCAN, with Bader's analysis of the density", "program": "our DFT code", "known_error": "In our tests on over 100 crystals, our DFT code's and VASP's mean charges of an element differed by 0.01 e in the median, and by about 0.3 e at most, in perchlorates, where our DFT code's match a calculation with all the electrons."}, "notes": ["A Bader charge is not an oxidation state: in a salt it's usually smaller, and in an alloy it also counts how the atoms share the space.", "Our own script averages the atoms' charges, and gives any maximum of the density on a bond between two like atoms of a non-metal or metalloid to those atoms.", "Electrons between the atoms, as in an electride, count as an atom's unless the density has a maximum there.", "The remaining notes are on the crystal's structure and ground state.", "r²SCAN can give a metal moments that are too large, or that the real one lacks, and can choose the wrong order."], "caution": "The crystal's structure or ground state is in some doubt; see the notes after the results.", "structure": {"cell": {"a": 5.36, "c": 3.562}, "sites": [["Sr", "2e", 0, 0.5, 0.5], ["Co", "1a", 0, 0, 0], ["Pd", "1c", 0.5, 0.5, 0], ["N", "1b", 0, 0, 0.5]], "relaxed_in": "r²SCAN", "starting_structure": "a calculated one from the Alexandria database"}, "values": {"mean_charges_e": {"Sr": 1.36, "Co": 0.17, "Pd": -1.33, "N": -1.56}, "mean_basin_volumes_Å3": {"Sr": 18.4, "Co": 18.5, "Pd": 32.6, "N": 14.4}}, "ground_state": {"method": "r²SCAN", "program": "our DFT code", "energy_above_hull_meV_per_atom": 39, "magnetic_order": "antiferromagnetic"}, "notes_on_the_results": {"notes": ["The remaining notes are on the crystal's structure and ground state.", "The ground state's bands, in r²SCAN, touch or overlap only slightly, and that functional can close a real gap."]}, "run_times": {"this_property": ["Our DFT code, r²SCAN single point with Bader charges (10 atoms, 504 k-points, spin-polarised): 31 s on 16 vCPUs (AMD EPYC)."]}}